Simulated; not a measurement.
{"formula": "Ag4Te3", "space_group": "Fd-3m", "property": "Bader charges", "method": {"name": "r²SCAN+rVV10, with Bader's analysis of the density", "program": "our DFT code", "known_error": "In our tests on over 100 crystals, our DFT code's and VASP's mean charges of an element differed by 0.01 e in the median, and by about 0.3 e at most, in perchlorates, where our DFT code's match a calculation with all the electrons."}, "notes": ["Sites are numbered by element in the order of the structure's list, and are given only where an element's atoms differ by 0.05 e or more.", "A Bader charge is not an oxidation state: in a salt it's usually smaller, and in an alloy it also counts how the atoms share the space.", "Our own script averages the atoms' charges, and gives any maximum of the density on a bond between two like atoms of a non-metal or metalloid to those atoms.", "Electrons between the atoms, as in an electride, count as an atom's unless the density has a maximum there.", "The values leave out spin–orbit coupling."], "structure": {"origin_choice": 2, "cell": {"a": 11.627}, "sites": [["Ag", "32e", 0.2579, 0.2579, 0.2579], ["Te", "8a", 0.125, 0.125, 0.125], ["Te", "16d", 0.5, 0.5, 0.5]], "relaxed_in": "r²SCAN+rVV10", "starting_structure": "a calculated one from the Alexandria database"}, "values": {"mean_charges_e": {"Ag": 0.16, "Te": -0.22}, "charges_of_unlike_sites_e": {"Te1": -0.28, "Te2": -0.18}, "mean_basin_volumes_Å3": {"Ag": 24.1, "Te": 33.3}}, "ground_state": {"method": "r²SCAN+rVV10", "program": "our DFT code", "energy_above_hull_meV_per_atom": 133, "magnetic_order": "none"}, "run_times": {"this_property": ["Our DFT code, r²SCAN+rVV10 single point with Bader charges (14 atoms, 6×6×6 k-mesh): 35 s on 4 vCPUs (Intel Xeon)."]}}